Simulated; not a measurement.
{"formula": "LaNi3Cu9", "space_group": "C2/m", "property": "relaxed structure and formation energy", "method": {"name": "r²SCAN", "program": "dft", "known_error": "On alloys and other crystals with few anions or none in our tests, it missed measured formation enthalpies by 0.05 eV per atom and volumes by 1.5% on average. Its competing phases and elements may have used any of our builds. Put on one zero, their energies agreed within 0.13 meV per atom in nine of ten, but about one magnetic run in fifty ended in another state."}, "notes": ["A learned potential took the relaxation's first steps, and DFT finished it. No distortion of lower symmetry was looked for, except any that an order of spins or orbitals brings, so the crystal may be unstable against one.", "The hull is built from a list of measured and predicted phases of these elements, in the same method. Most of those were relaxed by a learned potential and then loosely by DFT, which in a few left the potential's cell as it was.", "In our tests the cohesive energies of 22 transition metals missed by 0.4 eV per atom on average, and a compound carries its elements' errors in proportion.", "The states at the Fermi level are averaged over about 0.1 eV.", "A label such as Ni1 counts that element's sites, in the structure's order.", "The formation energy is relative to double hcp La, ferromagnetic fcc Ni and fcc Cu.", "Our list of phases has no other structure of this formula, so none was compared."], "structure": {"cell": {"a": 4.807, "b": 11.888, "c": 6.318, "beta": 110.68}, "sites": [["La", "2a", 0, 0, 0], ["Ni", "2c", 0, 0, 0.5], ["Ni", "4e", 0.25, 0.25, 0], ["Cu", "2d", 0, 0.5, 0.5], ["Cu", "8j", 0.1132, 0.3831, 0.2318], ["Cu", "8j", 0.1606, 0.1786, 0.3534]], "relaxed_in": "r²SCAN", "before_relaxation": {"source": "a calculated one from the Alexandria database", "space_group": "C2/m", "cell": {"a": 4.872, "b": 11.997, "c": 6.409, "beta": 111.18}, "sites": [["La", "2a", 0, 0, 0], ["Ni", "2c", 0, 0, 0.5], ["Ni", "4e", 0.25, 0.25, 0], ["Cu", "2d", 0, 0.5, 0.5], ["Cu", "8j", 0.1135, 0.3846, 0.2288], ["Cu", "8j", 0.1635, 0.1782, 0.3523]]}}, "values": {"formation_energy_eV_per_atom": -0.065, "energy_above_hull_meV_per_atom": 40, "cohesive_energy_eV_per_atom": 4.14, "band_gap_eV": 0.0, "states_at_fermi_level_per_eV_per_atom": 0.45, "unenhanced_sommerfeld_coefficient_mJ_per_K2_per_mol_of_atoms": 1.07, "density_g_per_cm3": 8.72, "volume_Å3_per_atom": 12.99, "magnetic_order": "none", "dimensions_of_bonding": 3, "is_polar": false, "nearest_neighbours_Å": {"Cu–Cu": 2.4, "Ni–Cu": 2.4, "La–Cu": 2.98}, "neighbours": {"La": "14 Cu at 2.98 to 3.22 Å and 6 Ni (2 at 3.16 and 4 at 3.21 Å)", "Ni1": "10 Cu (2 at 2.40, 4 at 2.46 and 4 at 2.54 Å) and 2 La at 3.16 Å [icosahedron]", "Ni2": "8 Cu at 2.40 to 2.56 Å, 2 Ni at 2.40 Å and 2 La at 3.21 Å [icosahedron]", "Cu1": "8 Cu (4 at 2.40 and 4 at 2.64 Å), 2 Ni at 2.40 Å and 2 La at 3.22 Å [icosahedron]", "Cu2": "7 Cu at 2.40 to 2.78 Å, 3 Ni (1 at 2.40, 1 at 2.43 and 1 at 2.46 Å) and 2 La at 3.08 and 3.12 Å [distorted icosahedron]", "Cu3": "9 Cu at 2.43 to 2.94 Å, 3 Ni (1 at 2.54, 1 at 2.55 and 1 at 2.56 Å) and 1 La at 2.98 Å"}, "lowest_mixture_of_other_formulas": [{"formula": "LaNiCu12", "space_group": "Fm-3c", "share_of_atoms": 0.538, "formation_energy_eV_per_atom": -0.094, "structure_is_by_analogy": true}, {"formula": "LaNi5", "space_group": "P6/mmm", "share_of_atoms": 0.231, "formation_energy_eV_per_atom": -0.235, "structure_is_from": "the Materials Project"}, {"formula": "Cu", "share_of_atoms": 0.231}], "energy_above_that_mixture_meV_per_atom": 40}, "notes_on_the_results": {"notes": ["The relaxed crystal is itself among the listed phases, one from Alexandria.", "No lower state came from starting with parallel or opposed spins."]}, "run_times": {"relaxation_and_ground_state": ["The learned potential PET-OMat, first guess at the structure, which DFT may not use (13 atoms): 14 s on 4 vCPUs (AMD EPYC).", "r²SCAN single point, 4 runs (13 atoms): from 38 s (60 k-points, spin-polarised) to 46 s (270 k-points, light settings) on 4 vCPUs (Intel Xeon), summing to 2.7 min.", "r²SCAN single point, 9 runs: from 17 s (13 atoms, 240 k-points, spin-polarised, light settings) to 87 s (26 atoms, 120 k-points, spin-polarised, light settings) on 16 vCPUs, summing to 4.8 min.", "r²SCAN relaxation (13 atoms, 240 k-points, 5 steps): 27 s on 16 vCPUs (Intel Xeon).", "r²SCAN single point with band energies (13 atoms, 324 k-points, bands at 414 k-points): 35 s on 16 vCPUs (Intel Xeon).", "Together these used 1.7 vCPU-hours."]}}